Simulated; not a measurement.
{"formula": "Na3IrO4", "space_group": "Cmmm", "property": "band gap and magnetic moments under pressure", "method": {"name": "r²SCAN, from cells of slightly less and more volume with the shape and atoms relaxed, at 0 K", "program": "dft", "known_error": "In our tests of r²SCAN on nine mostly stiff crystals without moments, the gap's dE/d ln V was on average 1.0 eV from the measured one and its dE/dP 7 meV per GPa, though a soft crystal's error per GPa can be many times that, and those tests say nothing of a magnet's slopes."}, "notes": ["The slopes leave out spin–orbit coupling, which can change them.", "The remaining notes are on the crystal's structure and ground state.", "The magnetic orders were compared without spin–orbit coupling, which is strong on Ir, and can change which is lowest.", "r²SCAN can choose the wrong magnetic order, or give one to a crystal that really has none."], "caution": "Some of these results are doubtful; see the notes after them.", "values": {"gap_slope_with_pressure_meV_per_GPa": -17.2, "gap_slope_with_log_volume_eV": 1.46, "least_direct_gap_slope_with_log_volume_eV": 0.89, "log_moment_slope_with_log_volume": 0.11, "hydrostatic_bulk_modulus_GPa": 84.5}, "structure": {"cell": {"a": 6.399, "b": 9.073, "c": 3.183}, "sites": [["Na", "2a", 0, 0, 0], ["Na", "4f", 0.25, 0.25, 0.5], ["Ir", "2b", 0.5, 0, 0], ["O", "4h", 0.2958, 0, 0.5], ["O", "4i", 0, 0.2903, 0]], "relaxed_in": "r²SCAN", "starting_structure": "a calculated one, made by putting other elements into a structure from the Materials Project or the Crystallography Open Database and relaxing it with the learned potential PET-OMat"}, "ground_state": {"method": "r²SCAN", "program": "dft", "energy_above_hull_meV_per_atom": 18, "band_gap_eV": 1.0, "band_gap_with_spin_orbit_eV": 0.93, "magnetic_order": "antiferromagnetic"}, "notes_on_the_results": {"notes": ["With 2% less and more volume (steps of 0.02 in ln V), and the shape and atoms relaxed, in the same magnetic order, the pressure changes by +1.77 and −1.61 GPa, which is a bulk modulus of 84.5 GPa. Each 1% of volume changes a by 0.35%, b by 0.46% and c by 0.19%.", "The r²SCAN gap changes by −30 meV when squeezed and by +29 meV when stretched, so dE/d ln V is 1.46 eV and dE/dP is −17.2 meV per GPa.", "The least direct gap changes by −18 meV when squeezed and by +17 meV when stretched, so its dE/d ln V is 0.89 eV and its dE/dP is −10.5 meV per GPa.", "The integral of the spin density's size, which is 0.26 μB per atom, changes by −0.22% when squeezed and by +0.21% when stretched, so d ln m/d ln V is 0.11.", "A slope of under 1 eV in the volume is within the method's error, so even its sign is unsure.", "The remaining notes are on the crystal's structure and ground state.", "The crystal lies 18 meV per atom above another structure of this formula, one from our own calculations in space group C2/m.", "Without a U, the gap in r²SCAN of a compound with moments on an open d shell can be several times too narrow.", "By the formula's charges, its Ir has four 5d electrons, and in an octahedron spin–orbit coupling usually leaves such an ion with no moment (J = 0). So the real crystal may well have no moments on Ir, and no order of them. In our tests K₂OsBr₆ and Ba₂YIrO₆ kept their moments even with the coupling, though both are really non-magnetic (Warzanowski et al., doi:10.1103/PhysRevB.108.125120, 2023; and Hammerath et al., arXiv:1707.06027, 2017)."]}, "run_times": {"this_property": ["r²SCAN relaxation in a fixed cell, 8 runs (16 atoms, 192 k-points, spin-polarised): from 8 s (1 step) to 48 s (4 steps) on 16 vCPUs (Intel Xeon), summing to 3.0 min.", "r²SCAN single point with band energies, 3 runs (16 atoms, 192 k-points, bands at 55 k-points, spin-polarised): 14 to 17 s each on 16 vCPUs (Intel Xeon), summing to 46 s.", "Together these used 61 vCPU-minutes."]}}